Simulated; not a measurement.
{"formula": "CaZn2As2", "space_group": "P-3m1", "property": "point defect", "of": {"defect": "Ca on Zn's site"}, "method": {"name": "r²SCAN supercell at one k-point, searched from several starting structures in PBEsol, corrected for its size, and set against HSE06's band edges", "program": "VASP 6.6.1, with our DFT code for the band edges and the permittivity, and pydefect 0.10.1 for the correction", "known_error": "This sort of defect wasn't checked systematically, but donors' levels deeper than 0.1 eV were 0.4 eV from measured ones on average, and anion vacancies' 0.6 eV; formation energies were 0.5 eV off for Schottky and Frenkel pairs, nearly all in halides, and a like calculation of neutral oxygen vacancies was 0.8 eV off."}, "notes": ["Charges from +2 to −2 were calculated, in a supercell of 50 atoms whose images lie 10.0 Å apart. There, at one mean-value k-point, away from Γ, VASP relaxed 15 defect structures with PBEsol, and then, with r²SCAN, the best at each charge that the defect held. A relaxation stops, often at its first step in the second functional, once it is predicted to gain under 4 meV more in the first or 8 meV in the second, and that gain is counted. One that runs out of steps may have up to 50 meV left. The size correction (after Kumagai and Oba) uses a static permittivity of 18 to 21 by axis.", "An electron that might trap itself beside it wasn't sought. Only the nearest neighbours are listed, so longer bonds may be left out."], "values": {"host_band_gap_eV": 1.28, "stable_charges": [0], "transition_levels": [], "formation_energy_with_fermi_level_at_valence_band_top_eV": {"0": 1.11}, "formation_energy_with_fermi_level_in_mid_gap_eV": 1.11, "growth_for_these_energies": {"favours_the_defect": "most", "chemical_potentials_from_elements_at_0_K_eV": {"Ca": -1.85, "Zn": -0.07}, "in_equilibrium_with": ["solid Ca₂ZnAs₂ (structure by analogy)"]}, "opposite_growth": {"chemical_potentials_from_elements_at_0_K_eV": {"Ca": -2.92, "Zn": 0.0}, "in_equilibrium_with": ["solid Zn₃As₂ from the Materials Project"], "adds_to_formation_energy_eV": 1.14}}, "structure": {"cell": {"a": 4.146, "c": 6.99}, "sites": [["Ca", "1a", 0, 0, 0], ["Zn", "2d", "1/3", "2/3", 0.3691], ["As", "2d", "1/3", "2/3", 0.7404]], "relaxed_in": "r²SCAN", "starting_structure": "a measured one from the Crystallography Open Database"}, "ground_state": {"method": "r²SCAN", "program": "our DFT code", "energy_above_hull_meV_per_atom": 0, "magnetic_order": "none"}, "notes_on_the_results": {"notes": ["Aligned by the mean electrostatic potential, HSE06's valence-band top lies 0.18 eV below r²SCAN's, and its conduction-band bottom 0.24 eV above r²SCAN's, whose gap is 0.87 eV with the supercell's settings. Unless it is said below, a deep level stays put while those edges move, so its depth changes by that edge's shift.", "The defect is neutral at every Fermi level, with no level in the gap.", "At a charge of 0, it has 4 As at 2.71 Å and 3 Zn at 3.04 to 3.08 Å, where Zn had 4 As at 2.51 to 2.60 Å and 3 Zn at 3.01 Å.", "The remaining notes are on the crystal's structure and ground state.", "At its size, the gap in r²SCAN is typically 20 to 40% too narrow, by our tests, and can be under half the real one."]}, "run_times": {"this_property": ["Our DFT code, r²SCAN single point (5 atoms, 144 k-points): 6 s on 4 vCPUs (AMD EPYC).", "Our DFT code, HSE06 single point with band energies (5 atoms, 196 k-points, bands at 1 k-point): 22 s on 16 vCPUs (AMD EPYC).", "Our DFT code, r²SCAN single point with band energies (5 atoms, 240 k-points, bands at 4 k-points): 5 s on 4 vCPUs (AMD EPYC).", "Our DFT code, r²SCAN DFPT Γ-point phonons, permittivity and Born charges with their ground state (5 atoms, 243 k-points, 1,125-point k-mesh for the density and further k-points of its own for the field's response): 39 s on 16 vCPUs (AMD EPYC).", "pydefect, finite-size charge corrections, 12 runs: 2 s each on 4 vCPUs (AMD EPYC), summing to 24 s.", "Its runs, timed or not, include those on the perfect crystal, and any on an element, but not those behind its hull of competing phases."]}}